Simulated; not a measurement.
{"what": "The passage of one Nb atom through monolayer 1H-WSe₂ with two Se vacancies, one in each face and as close as they can be.", "series": ["Metals through monolayer 1H-WSe₂ with two Se vacancies, one in each face and as close as they can be (the metal changes)", "Nb through openings in monolayer 1H-WSe₂ (the opening changes)", "Nb through sheets with two chalcogen vacancies, one in each face and as close as they can be (the sheet changes)"], "method": "Plane-wave PAW DFT in our DFT code, with a smooth cutoff about 450 eV, Gaussian smearing of 0.01 eV, a dipole correction and a search for lower electronic states at each minimum and top. Structures, and every value that names no other method, are from r²SCAN+rVV10 on Γ alone, at its own lattice constant. The values of HSE06+rVV10, rev-vdW-DF2, RPBE are single points at those structures, and not their own minima or saddles. HSE06's rVV10 has our DFT code's own fitted damping. RPBE has no dispersion. Each value under energies includes the change that r²SCAN+rVV10 gave on a Γ-centred 3×3 k-mesh. The periodic cell is neutral, with one guest, and the sheet free-standing, with no substrate, metal film or field. Energies are static, with no zero-point or thermal terms, and with collinear spin and no spin–orbit coupling.", "search": "The learned potential PET-MAD-S 1.6 proposed the structures: it dropped the atom on up to ten spots of each face (or of one, where they're alike) and put it at 16 random places in the sheet, all within 2.5 Å of the defect's middle, and relaxed 14 ways through, of which 3 had their minima relaxed in DFT. The minima and tops given here were then relaxed in r²SCAN+rVV10, with every atom free and the cell fixed, the tops by a climbing elastic band. The atom was also dropped into the widest channel in r²SCAN+rVV10 itself. The path is the lowest over all those hops, which may be joined through copies by symmetry. Hops that looked far lower than the highest weren't climbed. No path was tried on which the atom stays behind in place of one of the sheet's, so a lower route may exist. The landings and the path were chosen on the coarser k-mesh. In choosing the deepest minimum, one more within 0.15 eV of the lowest was also compared on the finer one.", "lab_check": "The barriers are unchecked, as we found no measured one for a metal's passage through a known opening. Against related measurements, mostly on supported sheets or bulk crystals, r²SCAN+rVV10 missed two of our marks. Taking a top under the free atom's energy plus 0.3 eV as passable, it gave 4 of 5 reported outcomes (3 of them inferred with DFT's help), but not the only one that was blocked, Au at bilayer silica. For K on graphene it gave a binding 46% (0.46 eV) stronger, and a height just over 7% lower, than those on graphite, against marks of 25% and 7%. It met our marks on 6 bond lengths in graphene's holes (1.2% off on average; 4 are EXAFS fits of N-doped carbon powders) and on adatoms' sites and magnetism (5 of 6 right, but not Co's site).", "known_errors": "The search can miss a lower path or minimum. A second one, with other random starts and twice the effort, moved 5 of 58 random cases' barriers by over 0.1 eV: one down by 0.4 eV (53%), and four up by 8 to 14%. Another learned potential led DFT to a barrier over 0.1 eV lower in 2 of 27 (by 4 to 5%), and to such a deeper minimum in 1 of 28 (by 7% of its binding). Cells about twice as large moved 10 barriers by 0.05 eV on average (1.5% of their mean, but 45% of the smallest), and their binding energies by up to 7%, though the cases that depend most on the k-mesh weren't among them. In 4 cases VASP, on the same structures, differed by up to 0.02 eV in the barrier (at most 8%) and up to 0.13 eV in the binding energy (29% of that one).", "definitions": "A minimum counts if the guest has pulled none of the sheet's atoms from its place and lies within 3.3 Å of the defect's axis, or else only where no other was found. A landing is the lowest such one that an atom dropped from that side relaxed into, which can lie within the sheet, or at which the proposed paths stopped at over 2.2 Å from the middle on that side, if the way from there has the same top. A barrier is the path's top over that landing, so it leaves out the energy to get away again afterwards. The binding energy is the free atom's and the empty sheet's, less that of the deepest minimum that counts, which needn't lie on the path. A height is over the sheet's middle plane, as that lies about the atom. The solid metal is bcc Nb.", "empty_sheet": {"cell": "W27Se52", "unstrained_lattice_constant_A": 3.299, "faces_are_alike": true, "widest_straight_channel_radius_to_the_nuclei_A": 1.79, "cell_moment_muB": {"r²SCAN+rVV10": 0.0, "HSE06+rVV10": 0.0, "rev-vdW-DF2": 0.0, "RPBE": 0.0}, "highest_filled_and_lowest_empty_level_from_the_upper_vacuum_eV": {"r²SCAN+rVV10": [-5.39, -4.09], "HSE06+rVV10": [-5.62, -3.93]}, "about": "This is the lowest form that was found from starts near the plain cut. One whose atoms have hopped to other sites could be lower.", "largest_move_as_the_opening_relaxed_A": 0.29}, "free_atom_moment_muB": {"r²SCAN+rVV10": 5.0, "HSE06+rVV10": 5.0, "rev-vdW-DF2": 5.0, "RPBE": 5.0}, "outcome": "In r²SCAN+rVV10 the opening holds the atom 3.3 eV more tightly than the perfect sheet does, so getting away costs more than passing.", "energies": {"barrier_from_above_eV": {"r²SCAN+rVV10": 2.12, "HSE06+rVV10": 1.97, "rev-vdW-DF2": 2.18, "RPBE": 2.37}, "binding_energy_eV": {"r²SCAN+rVV10": 5.0, "HSE06+rVV10": 5.26, "rev-vdW-DF2": 5.44, "RPBE": 4.37}, "top_over_the_free_atom_eV": {"r²SCAN+rVV10": -2.87, "HSE06+rVV10": -3.29, "rev-vdW-DF2": -3.26, "RPBE": -1.99}, "deepest_minimum_over_the_solid_metal_eV": {"r²SCAN+rVV10": 1.77}, "top_over_the_solid_metal_eV": {"r²SCAN+rVV10": 3.89}, "deepest_minimum_over_an_adatom_on_the_perfect_sheet_eV": {"r²SCAN+rVV10": -3.3, "HSE06+rVV10": -3.5, "rev-vdW-DF2": -3.46, "RPBE": -3.14}, "top_over_an_adatom_on_the_perfect_sheet_eV": {"r²SCAN+rVV10": -1.18, "HSE06+rVV10": -1.52, "rev-vdW-DF2": -1.28, "RPBE": -0.77}}, "agreement": {"barrier_from_above": "The 4 functionals span 0.40 eV (19% of r²SCAN+rVV10's value), and agree on the sign.", "binding_energy": "The 4 functionals span 1.07 eV (21% of r²SCAN+rVV10's value), and agree on the sign.", "top_over_the_free_atom": "The 4 functionals span 1.30 eV (45% of r²SCAN+rVV10's value), and agree on the sign."}, "rates": {"about": "log₁₀ of the passages a second of an atom at the upper landing, by Arrhenius's law with an assumed, and not calculated, attempt frequency of 10¹³ per second. It leaves out getting away on the far side, and the atom's leaving by easier ways.", "at_100_C": {"r²SCAN+rVV10": -15.6, "HSE06+rVV10": -13.6, "rev-vdW-DF2": -16.4, "RPBE": -19.0, "spread_in_decades": 5.4}, "at_400_C": {"r²SCAN+rVV10": -2.9, "HSE06+rVV10": -1.7, "rev-vdW-DF2": -3.3, "RPBE": -4.7, "spread_in_decades": 3.0}}, "landing_from_above": {"height_A": 1.82, "nearest_neighbours_A": {"W": [2.53, 2.53, 2.66], "Se": [2.87, 2.87]}, "guest_hirshfeld_moment_muB": 0.11, "guest_bader_charge_e": 0.78, "sheet_bonds_opened": ["W–W from 2.80 to 3.32 Å"], "largest_move_of_a_sheet_atom_A": 0.26, "cell_moment_muB": {"r²SCAN+rVV10": 1.0, "HSE06+rVV10": 1.0, "rev-vdW-DF2": 1.0, "RPBE": 1.0}, "highest_filled_and_lowest_empty_level_from_the_upper_vacuum_eV": {"r²SCAN+rVV10": [-4.45, -4.01], "HSE06+rVV10": [-4.71, -3.84]}}, "top_of_the_path": {"height_A": 0.0, "nearest_neighbours_A": {"W": [2.4, 2.6, 2.75, 3.03], "Se": [2.79, 2.79]}, "guest_hirshfeld_moment_muB": 0.62, "guest_bader_charge_e": 0.77, "sheet_bonds_opened": ["W–W from 2.80 to 4.65 Å", "W–W from 2.80 to 4.98 Å"], "sheet_bonds_made": ["Se–W from 4.40 to 2.67 Å", "Se–W from 4.40 to 2.68 Å"], "largest_move_of_a_sheet_atom_A": 1.82, "cell_moment_muB": {"r²SCAN+rVV10": 1.0, "HSE06+rVV10": 1.0, "rev-vdW-DF2": 1.0, "RPBE": 1.0}, "highest_filled_and_lowest_empty_level_from_the_upper_vacuum_eV": {"r²SCAN+rVV10": [-4.82, -4.1], "HSE06+rVV10": [-5.04, -3.98]}, "energy_of_bending_the_sheet_alone_eV": 4.3}, "path": {"about": "From above to below, in r²SCAN+rVV10, without the finer mesh. Energies count from the landing from above, and the images' include the smearing's entropy.", "steps": [{"minimum_eV": 0.0, "height_A": 1.82, "nearest_neighbours_A": {"W": [2.53, 2.53, 2.66], "Se": [2.87, 2.87]}}, {"hop": "climbed", "top_eV": "at one of its ends", "images_height_A": [1.82, 1.65, 1.3, 1.2, 0.57, 0.0], "images_eV": [0.0, 0.38, 1.61, 1.69, 2.0, 2.05], "images_cell_moment_muB": [1.0, 1.0, 1.0, 1.0, 1.0, 1.0]}, {"minimum_eV": 2.05, "height_A": 0.0, "nearest_neighbours_A": {"W": [2.4, 2.6, 2.75, 3.03], "Se": [2.79, 2.79]}}, {"hop": "a copy of another by symmetry", "top_eV": "at one of its ends", "images_height_A": [-0.0, -0.57, -1.2, -1.3, -1.65, -1.82], "images_eV": [2.05, 2.0, 1.69, 1.61, 0.38, 0.0], "images_cell_moment_muB": [1.0, 1.0, 1.0, 1.0, 1.0, 1.0]}, {"minimum_eV": 0.0, "height_A": -1.82, "nearest_neighbours_A": {"W": [2.53, 2.53, 2.66], "Se": [2.87, 2.87]}}], "crosses_this_far_from_the_axis_A": 1.1, "higher_paths_tops_eV": [2.2, 2.59]}, "structures": {"about": "Cartesian positions in Å, from r²SCAN+rVV10, of the guest and of 24 of the sheet's atoms about its way.", "cell": [[14.846, 8.572, 0.0], [-14.846, 8.572, 0.0], [0.0, 0.0, 17.0]], "empty": ["W 3.25 -1.87 0.00", "Se 4.92 -2.84 1.66", "Se 4.92 -2.84 -1.66", "W 1.40 0.81 0.00", "Se 3.16 0.02 1.65", "Se 3.16 0.02 -1.65", "W 4.89 0.95 0.00", "W -1.40 0.81 0.00", "Se -1.59 2.73 1.65", "Se -1.59 2.73 -1.65", "W 0.00 3.75 0.00", "Se 1.59 2.73 1.65", "Se 1.59 2.73 -1.65", "W 3.27 3.76 0.00", "W -1.62 -4.71 0.00", "W -3.25 -1.87 0.00", "Se -1.56 -2.74 1.65", "Se -1.56 -2.74 -1.65", "W 1.62 -4.71 0.00", "W 0.00 -1.62 0.00", "Se 1.56 -2.74 1.65", "Se 1.56 -2.74 -1.65", "Se -3.16 0.02 1.65", "Se -3.16 0.02 -1.65"], "landing_from_above": ["Nb 0.33 -0.19 1.82", "W 3.24 -1.87 0.02", "Se 4.92 -2.84 1.68", "Se 4.92 -2.84 -1.63", "W 1.55 1.02 -0.03", "Se 3.18 0.03 1.71", "Se 3.20 0.01 -1.66", "W 4.89 0.96 0.00", "W -1.40 0.81 0.05", "Se -1.55 2.75 1.68", "Se -1.56 2.74 -1.64", "W 0.03 3.81 -0.01", "Se 1.65 2.86 1.66", "Se 1.61 2.89 -1.75", "W 3.29 3.81 -0.03", "W -1.66 -4.76 -0.03", "W -3.28 -1.93 -0.01", "Se -1.65 -2.86 1.66", "Se -1.70 -2.84 -1.75", "W 1.61 -4.72 0.00", "W -0.11 -1.85 -0.03", "Se 1.57 -2.77 1.71", "Se 1.60 -2.78 -1.66", "Se -3.16 -0.04 1.68", "Se -3.15 -0.02 -1.64"], "top_of_the_path": ["Nb 1.07 -0.01 0.01", "W 3.35 -2.01 0.00", "Se 4.97 -2.90 1.70", "Se 4.97 -2.90 -1.70", "W 2.93 1.80 0.00", "Se 3.28 -0.10 1.70", "Se 3.28 -0.10 -1.69", "W 5.20 0.68 0.00", "W -1.59 0.68 0.00", "Se -1.58 2.65 1.64", "Se -1.57 2.65 -1.64", "W -0.02 3.79 0.00", "Se 1.68 3.08 1.73", "Se 1.68 3.08 -1.73", "W 3.22 4.29 0.00", "W -1.74 -4.78 0.00", "W -3.36 -1.96 0.00", "Se -1.79 -2.91 1.75", "Se -1.79 -2.91 -1.75", "W 1.58 -4.72 0.00", "W -0.30 -1.99 0.00", "Se 1.50 -2.77 1.64", "Se 1.50 -2.77 -1.64", "Se -3.26 -0.08 1.69", "Se -3.26 -0.08 -1.69"]}, "run_times": ["relaxation with r²SCAN+rVV10 in our DFT code (3 atoms): 8 s on 8 vCPUs (AMD EPYC).", "starting structures, relaxed by the learned potential PET-MAD-S 1.6 (79 atoms): 44 s on 4 vCPUs (AMD EPYC).", "r²SCAN+rVV10 relaxations in our DFT code, with searches for lower electronic states, 23 runs (79 to 80 atoms): 139 to 786 s each on 16 vCPUs (AMD EPYC, Intel Xeon).", "a search for resting places and paths, by the learned potential PET-MAD-S 1.6 (80 atoms): 1,483 s on 8 vCPUs (AMD EPYC).", "r²SCAN+rVV10 climbing elastic band in our DFT code, with a search for lower electronic states at its top, 4 runs (80 atoms): 1,556 to 3,032 s each on 16 vCPUs (AMD EPYC, Intel Xeon).", "single points in our DFT code, with searches for lower electronic states, by r²SCAN+rVV10, rev-vdW-DF2, RPBE, 5 runs (1 to 80 atoms): 61 to 2,384 s each on 16 vCPUs (AMD EPYC, Intel Xeon, Intel Xeon Platinum 8259CL).", "HSE06+rVV10 single point in our DFT code, started from r²SCAN+rVV10's, with searches for lower electronic states, 4 runs (1 to 80 atoms): 25 to 45 s each on one H200.", "single points in our DFT code, with searches for lower electronic states, by r²SCAN+rVV10 (79 atoms): 551 s on 16 vCPUs (Intel Xeon).", "r²SCAN+rVV10 relaxation of the solid metal in our DFT code (1 atoms): 9 s on 8 vCPUs (AMD EPYC)."]}